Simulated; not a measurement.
{"formula": "Ta2CoSi2", "space_group": "C2/m", "property": "Bader charges", "method": {"name": "r²SCAN, with Bader's analysis of the density", "program": "our DFT code", "known_error": "In our tests on over 100 crystals, our DFT code's and VASP's mean charges of an element differed by 0.01 e in the median, and by about 0.3 e at most, in perchlorates, where our DFT code's match a calculation with all the electrons."}, "notes": ["Sites are numbered by element in the order of the structure's list, and are given only where an element's atoms differ by 0.05 e or more.", "A Bader charge is not an oxidation state: in a salt it's usually smaller, and in an alloy it also counts how the atoms share the space.", "Our own script averages the atoms' charges, and gives any maximum of the density on a bond between two like atoms of a non-metal or metalloid to those atoms.", "Electrons between the atoms, as in an electride, count as an atom's unless the density has a maximum there.", "The values leave out spin–orbit coupling.", "The remaining notes are on the crystal's structure and ground state.", "r²SCAN puts the magnetic metals Cr, Fe and Co too low in energy beside many of their compounds, so one that has been made can seem unstable, most of all where that element is among its competing phases.", "r²SCAN can give a metal moments that are too large, or that the real one lacks, and can choose the wrong order."], "values": {"mean_charges_e": {"Ta": 1.1, "Co": -0.87, "Si": -0.67}, "charges_of_unlike_sites_e": {"Ta1": 1.16, "Ta2": 1.04, "Si1": -0.32, "Si2": -1.01}, "mean_basin_volumes_Å3": {"Ta": 14.4, "Co": 12.6, "Si": 14.2}}, "structure": {"cell": {"a": 9.585, "b": 3.675, "c": 9.029, "beta": 118.84}, "sites": [["Ta", "4i", 0.0152, 0, 0.1792], ["Ta", "4i", 0.1919, 0, 0.6027], ["Co", "4i", 0.286, 0, 0.1343], ["Si", "4i", 0.357, 0, 0.9322], ["Si", "4i", 0.4821, 0, 0.6195]], "relaxed_in": "r²SCAN", "starting_structure": "a calculated one from the Alexandria database"}, "ground_state": {"method": "r²SCAN", "program": "our DFT code", "energy_above_hull_meV_per_atom": 37, "magnetic_order": "antiferromagnetic"}, "run_times": {"this_property": ["Our DFT code, r²SCAN single point with Bader charges (20 atoms, 320 k-points, spin-polarised): 2.3 min on 16 vCPUs (AMD EPYC)."]}}